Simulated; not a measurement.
{"formula": "La2Co3CuAs4", "space_group": "P-4m2", "property": "Bader charges", "method": {"name": "r²SCAN, with Bader's analysis of the density", "program": "our DFT code", "known_error": "In our tests on over 100 crystals, our DFT code's and VASP's mean charges of an element differed by 0.01 e in the median, and by about 0.3 e at most, in perchlorates, where our DFT code's match a calculation with all the electrons."}, "notes": ["Sites are numbered by element in the order of the structure's list, and are given only where an element's atoms differ by 0.05 e or more.", "A Bader charge is not an oxidation state: in a salt it's usually smaller, and in an alloy it also counts how the atoms share the space.", "Our own script averages the atoms' charges, and gives any maximum of the density on a bond between two like atoms of a non-metal or metalloid to those atoms.", "Electrons between the atoms, as in an electride, count as an atom's unless the density has a maximum there.", "The remaining notes are on the crystal's structure and ground state.", "r²SCAN puts the magnetic metals Cr, Fe and Co too low in energy beside many of their compounds, so one that has been made can seem unstable, most of all where that element is among its competing phases.", "r²SCAN can give a metal moments that are too large, or that the real one lacks, and can choose the wrong order."], "caution": "The crystal's structure or ground state is in some doubt; see the notes after the results.", "structure": {"cell": {"a": 4.233, "c": 9.592}, "sites": [["La", "2g", 0, 0.5, 0.2565], ["Co", "1a", 0, 0, 0], ["Co", "2g", 0, 0.5, 0.6075], ["Cu", "1b", 0.5, 0.5, 0], ["As", "1c", 0.5, 0.5, 0.5], ["As", "1d", 0, 0, 0.5], ["As", "2g", 0, 0.5, 0.8573]], "relaxed_in": "r²SCAN", "starting_structure": "a calculated one from the Alexandria database"}, "values": {"mean_charges_e": {"La": 1.55, "Co": -0.05, "Cu": 0.03, "As": -0.74}, "charges_of_unlike_sites_e": {"Co1": 0.11, "Co2": -0.13, "As1": -0.54, "As2": -0.53, "As3": -0.95}, "mean_basin_volumes_Å3": {"La": 20.3, "Co": 13.1, "Cu": 13.8, "As": 19.6}}, "ground_state": {"method": "r²SCAN", "program": "our DFT code", "energy_above_hull_meV_per_atom": 59, "magnetic_order": "antiferromagnetic", "kind_of_order_is_decided_in_this_method": false}, "notes_on_the_results": {"notes": ["The remaining notes are on the crystal's structure and ground state.", "The magnetic order is undecided, since the lowest states are too close to rank with confidence."]}, "run_times": {"this_property": ["Our DFT code, r²SCAN single point with Bader charges (20 atoms, 288 k-points, spin-polarised): 1.7 min on 16 vCPUs (AMD EPYC)."]}}